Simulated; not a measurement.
{"what": "The least recoil energy that knocks H off a surface, as in sputtering and in the ion step of plasma atomic layer etching", "surface": "Ge(100)-(2×1), with one OH and one H on each dimer, and every OH on the same side of the row", "kick": "It's given to the H atom, along the outward normal.", "series": "Other records change the material, its ending, the modifier, its coverage, the kicked atoms or the angle.", "method": "Born–Oppenheimer molecular dynamics in plane-wave PAW DFT, with r²SCAN in VASP, a cutoff of 400 eV and no dipole correction. It has a shifted 2×2 mesh, Gaussian smearing of 0.08 eV, whose free energy it follows, and the PAW files Ge, H and O.", "search": "The kicked atoms are given one common velocity, and the rest start still, at 0 K. Velocity Verlet moves them on VASP's forces, with no thermostat and a time step that keeps each move under about 0.1 Å. As bonds stretch, the electrons are solved again from spin-polarised starts, and a lower state is taken. A trial near the threshold then goes back to about where that state became the lower. The energy that it still gains is added to the outward motion of the kicked atoms and their ligands. A trial ends once the leading atom has turned back, or has come clear, with whatever it carries, by 2.5 Å more than the covalent radii's sum and at least 4 Å, or by 0.8 Å less once it's over the whole slab and pulled by under 0.2 eV/Å. One that does neither in 1.6 ps or 700 steps, or that nears the slab's next image, counts as not leaving. One that is clear counts as leaving if it has energy to spare. That is its kinetic energy along the normal, less the binding that remains and the numerical drift of the total energy, of which a hot molecule, or one with atoms that weren't kicked, is charged only its rise's share. The binding comes from the slab and the fragment calculated apart, each neutral and as it stands. Kicks are tried until one that takes it off and one that doesn't lie within 6%. That assumes that a stronger kick never does less, which can fail where the atom runs into others or can take them with it. Where that seemed likely, a weaker kick was tried too.", "limits": "This is one site and one direction, and counts only the first flight. What leaves is taken to be neutral, and the electrons stay in their lowest state that was found. Their total spin is free to change, which a real flight may be too quick for, and would then cost more. There are no vibrations, which would spread the threshold, and no spin–orbit coupling, which would lower it for a heavy open-shell atom. It isn't the ion energy at which sputtering begins, since an ion passes on only part of its energy, and that has to be turned outwards.", "check_against_measurements": "Three thresholds in r²SCAN were checked against electron-beam damage. A threshold's largest part is the energy to free an atom, which was checked by 24 elements' cohesive energies, without zero-point or spin–orbit terms. In r²SCAN those are a mean of 0.36 eV (6%) off, and the differences between elements 0.51 eV (25%), of which 94% have the right sign. The three thresholds meet the marks that were set beforehand, but those differences miss theirs, of 20%, so a comparison between elemental solids is rough. Its bonds to other elements weren't checked.", "slab": "Ge₅₆H₂₄O₄, over 128 Å². The slab was cut from the bulk crystal, with 7 atomic layers and an H-capped back. The lowest 2 layers and their H are held. The best arrangements from annealing with the learned potential PET-MAD-S were at most 0.01 eV lower in DFT. Its lattice is r²SCAN+rVV10's, from our DFT code. Its free atoms were relaxed in r²SCAN in VASP, to a largest force of 0.03 eV/Å.", "threshold_in_r²SCAN": {"eV": 3.22, "between_eV": [3.131, 3.303], "found": "where the spare energy vanishes, by interpolation", "the_H_leaves_just_above_it_as": "H", "ratio_to_the_frozen_removal_energy": 1.02}, "the_kicked_atoms": {"about": "In r²SCAN, before the kick. Bonds are judged by distance, up to 1.25 times the covalent radii's sum, but none is counted between a compound's cations, and only one for an H on a non-metal. Bader's charges scatter by about 0.1 e between like atoms, and divide a bond between the host's own atoms unreliably.", "kicked_mass_Da": 1.0, "depth_of_the_H_under_the_highest_atom_Å": 0.66, "bonds_to_the_rest_Å": {"H–Ge": [1.54]}, "Bader_charges_e": {"the_kicked_H": -0.26, "mean_of_the_atoms_that_hold_it": {"Ge": 0.28}}, "the_slab's_gap_on_these_k_points_eV": 1.43}, "frozen_removal_energy": {"about": "The energy to take the kicked atoms far away with every atom frozen, theirs and the slab's, as single points on the r²SCAN structure. The slab and the free atoms are each neutral, and each the lowest that a few starting spins led to. The other methods start from r²SCAN's electronic states, and only rVV10 has long-range dispersion. Nothing relaxes, so it's more than a desorption energy.", "eV": {"r²SCAN": 3.15, "r²SCAN+rVV10": 3.16, "PBEsol": 3.14, "RPBE": 2.93, "HSE06": 3.13}, "the_methods": "agree that it costs energy", "spread_eV": 0.23, "spread_%_of_r²SCAN's": 7.2, "moments_in_r²SCAN_μB": {"free H": 1, "the slab that is left": 1.0}}, "trials_in_r²SCAN": [{"kick_eV": 3.131, "outcome": "H comes clear, but would fall back", "after_fs": 32, "steps_calculated": 33, "highest_rise_Å": 2.23, "kinetic_energy_along_the_normal_eV": 0.0, "binding_that_remains_eV": 0.1, "spare_eV": -0.09, "gained_by_changes_of_spin_state_eV": 0.02, "drift_of_the_total_energy_%_of_the_kick": -0.1}, {"kick_eV": 3.303, "outcome": "H leaves", "after_fs": 20, "steps_calculated": 27, "highest_rise_Å": 2.29, "kinetic_energy_along_the_normal_eV": 0.17, "binding_that_remains_eV": 0.09, "spare_eV": 0.08, "gained_by_changes_of_spin_state_eV": 0.02, "drift_of_the_total_energy_%_of_the_kick": 0.0}, {"kick_eV": 4.707, "outcome": "H leaves", "after_fs": 11, "steps_calculated": 26, "highest_rise_Å": 2.31, "kinetic_energy_along_the_normal_eV": 1.6, "binding_that_remains_eV": 0.08, "spare_eV": 1.52, "gained_by_changes_of_spin_state_eV": 0.03, "drift_of_the_total_energy_%_of_the_kick": 0.0}], "the_slowest_flight_that_left": {"about": "In r²SCAN, after the kick of 3.303 eV. The rise, the kinetic energy and the pull are along the normal, for the centre of mass of the kicked atoms with any ligands that hung on them, less any that have broken away. Their moment is that within the PAW spheres, which hold only part of it.", "columns": ["fs", "rise_Å", "kinetic_energy_eV", "the_cell's_potential_energy_eV", "pull_back_eV_per_Å", "moment_μB"], "rows": [[2.27, 0.53, 2.29, 1.02, 2.66, 0.0], [5.27, 1.05, 1.01, 2.27, 2.16, 0.0], [9.77, 1.56, 0.45, 2.79, 0.7, 0.32], [16.11, 2.05, 0.22, 3.01, 0.29, 0.36]], "hardest_pull_eV_per_Å": 2.66, "at_a_rise_of_Å": 0.53, "as_H_comes_clear": {"angle_from_the_normal_deg": 28, "kinetic_energy_of_its_sideways_motion_eV": 0.05, "kinetic_energy_of_the_slab_eV": 0.03, "largest_move_of_an_atom_of_the_slab_Å": 0.04}}, "least_energy_of_a_particle_that_could_give_the_kick": {"about": "By the kinematics of one elastic head-on collision, from the r²SCAN threshold. They hold only for one direct hit from behind the atom, as by an electron that has crossed a thin foil, and aren't thresholds for a plasma's ions.", "an_ion_eV": {"He": 5.01, "Ne": 17.8, "Ar": 33.5, "Kr": 68.6, "Xe": 106.0}, "an_electron_keV": 1.48}, "tests_of_the_method": {"The frozen removal energy in r²SCAN on a Γ-centred 3×3 mesh": {"eV": 3.15, "difference_eV": 0.0, "difference_%": 0.0}}, "structure": {"about": "In Å, with atoms counted from 0.", "cell": [[11.313, 0.0, 0.0], [0.0, 11.313, 0.0], [0.0, 0.0, 25.4]], "symbols": ["Ge", "Ge", "Ge", "Ge", "Ge", "Ge", "Ge", "Ge", "Ge", "Ge", "Ge", "Ge", "Ge", "Ge", "Ge", "Ge", "Ge", "Ge", "Ge", "Ge", "Ge", "Ge", "Ge", "Ge", "Ge", "Ge", "Ge", "Ge", "Ge", "Ge", "Ge", "Ge", "Ge", "Ge", "Ge", "Ge", "Ge", "Ge", "Ge", "Ge", "Ge", "Ge", "Ge", "Ge", "Ge", "Ge", "Ge", "Ge", "Ge", "Ge", "Ge", "Ge", "Ge", "Ge", "Ge", "Ge", "H", "H", "H", "H", "H", "H", "H", "H", "H", "H", "H", "H", "H", "H", "H", "H", "O", "H", "O", "H", "H", "H", "H", "H", "O", "H", "O", "H"], "positions": [[8.485, 5.657, 2.94], [0.0, 8.485, 2.94], [8.485, 0.0, 2.94], [0.0, 2.828, 2.94], [2.828, 5.657, 2.94], [5.657, 8.485, 2.94], [2.828, 0.0, 2.94], [5.657, 2.828, 2.94], [9.899, 4.243, 4.354], [1.414, 7.071, 4.354], [9.899, 9.899, 4.354], [1.414, 1.414, 4.354], [4.243, 4.243, 4.354], [7.071, 7.071, 4.354], [4.243, 9.899, 4.354], [7.071, 1.414, 4.354], [0.019, 5.635, 5.759], [2.85, 8.466, 5.759], [11.292, 0.022, 5.76], [2.806, 2.85, 5.76], [5.635, 5.679, 5.76], [8.463, 8.507, 5.76], [5.676, 11.292, 5.759], [8.507, 2.809, 5.759], [1.41, 4.24, 7.249], [4.241, 7.071, 7.249], [1.418, 9.904, 7.091], [4.243, 1.414, 7.091], [7.075, 4.247, 7.091], [9.899, 7.072, 7.091], [7.067, 9.897, 7.249], [9.898, 1.414, 7.249], [2.824, 5.657, 8.702], [5.652, 8.485, 8.709], [2.836, -0.001, 8.467], [5.672, 2.819, 8.453], [8.493, 5.655, 8.467], [0.015, 8.476, 8.454], [8.481, 0.0, 8.701], [11.309, 2.828, 8.709], [4.319, 4.17, 9.985], [7.14, 7.003, 10.014], [4.171, 9.968, 10.02], [7.003, 1.481, 10.016], [9.828, 4.311, 10.02], [1.346, 7.138, 10.017], [9.976, 9.827, 9.985], [1.484, 1.347, 10.014], [6.197, 5.115, 11.242], [9.041, 7.956, 11.238], [5.148, 0.509, 11.278], [7.972, 3.336, 11.28], [10.804, 6.166, 11.278], [2.316, 8.993, 11.28], [0.54, 10.772, 11.243], [3.385, 2.299, 11.239], [7.639, 4.81, 2.005], [9.335, 6.507, 2.012], [0.85, 9.335, 2.012], [10.467, 7.639, 2.005], [7.637, 10.466, 2.005], [9.329, 0.845, 2.0], [10.466, 1.981, 2.005], [0.845, 3.673, 2.0], [1.98, 4.81, 2.005], [3.673, 6.502, 2.0], [4.809, 7.638, 2.005], [6.502, 9.33, 2.0], [1.982, 10.467, 2.005], [3.678, 0.85, 2.012], [4.81, 1.982, 2.005], [6.507, 3.678, 2.011], [5.776, 5.683, 12.914], [5.141, 5.081, 13.329], [8.683, 8.586, 12.905], [8.098, 7.984, 13.388], [5.513, 0.15, 12.733], [8.336, 2.971, 12.733], [11.169, 5.808, 12.734], [2.679, 8.628, 12.734], [0.12, 0.027, 12.914], [10.795, 10.741, 13.328], [3.029, 2.931, 12.906], [2.452, 2.327, 13.394]], "held_atoms": [0, 1, 2, 3, 4, 5, 6, 7, 8, 9, 10, 11, 12, 13, 14, 15, 56, 57, 58, 59, 60, 61, 62, 63, 64, 65, 66, 67, 68, 69, 70, 71], "kicked_atoms": [77], "direction_of_the_kick": [0, 0, 1], "moves_of_over_0.2_Å_by_the_end_of_the_trial_at_3.303_eV": {"H 77": [-0.35, 0.35, 2.29]}}, "run_times": ["r²SCAN relaxation in VASP (84 atoms): 548 s on 32 vCPUs (AMD EPYC).", "single point in VASP (r²SCAN), 7 runs (83 to 84 atoms): 108 to 637 s each on 32 vCPUs (AMD EPYC, Intel Xeon).", "single points of a free atom or molecule in VASP, in several spin states (r²SCAN) (1 atoms): 19 s on 16 vCPUs (Intel Xeon).", "a leg of a r²SCAN trajectory in VASP, 3 runs (84 atoms): 1,677 to 2,657 s each on 32 vCPUs (AMD EPYC, Intel Xeon).", "single points in VASP (r²SCAN, r²SCAN+rVV10, PBEsol, RPBE), 2 runs (83 to 84 atoms): 203 to 491 s each on 32 vCPUs (AMD EPYC, Intel Xeon).", "single points of a free atom or molecule in VASP, in several spin states (r²SCAN, r²SCAN+rVV10, PBEsol, RPBE) (1 atoms): 44 s on 16 vCPUs (Intel Xeon).", "r²SCAN single point in VASP, with Bader's charges by critic2 (84 atoms): 173 s on 32 vCPUs (AMD EPYC).", "single points in VASP (r²SCAN, HSE06), 2 runs (83 to 84 atoms): 1,335 to 1,848 s each on 32 vCPUs (AMD EPYC, Intel Xeon).", "single points of a free atom or molecule in VASP, in several spin states (r²SCAN, HSE06) (1 atoms): 64 s on 16 vCPUs (AMD EPYC)."]}